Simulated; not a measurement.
{"formula": "Cs4AuI3", "space_group": "Cmmm", "property": "Bader charges", "method": {"name": "r²SCAN+rVV10, with Bader's analysis of the density", "program": "our DFT code", "known_error": "In our tests on over 100 crystals, our DFT code's and VASP's mean charges of an element differed by 0.01 e in the median, and by about 0.3 e at most, in perchlorates, where our DFT code's match a calculation with all the electrons."}, "notes": ["A Bader charge is not an oxidation state: in a salt it's usually smaller, and in an alloy it also counts how the atoms share the space.", "Our own script averages the atoms' charges, and gives any maximum of the density on a bond between two like atoms of a non-metal or metalloid to those atoms.", "The values leave out spin–orbit coupling.", "The remaining notes are on the crystal's structure and ground state.", "In our tests on compounds of Rh, Ir, Pd, Pt or Au with oxygen or a halogen, the gap in r²SCAN+rVV10 was typically 30 to 50% narrower than HSE06's, which may itself be too wide."], "values": {"mean_charges_e": {"Cs": 0.81, "Au": -0.8, "I": -0.81}, "mean_basin_volumes_Å3": {"Cs": 42.0, "Au": 54.9, "I": 63.2}}, "structure": {"cell": {"a": 10.69, "b": 15.109, "c": 5.342}, "sites": [["Cs", "4g", 0.2615, 0, 0], ["Cs", "4j", 0, 0.2564, 0.5], ["Au", "2c", 0.5, 0, 0.5], ["I", "2d", 0, 0, 0.5], ["I", "4e", 0.25, 0.25, 0]], "relaxed_in": "r²SCAN+rVV10", "starting_structure": "a calculated one from the Alexandria database"}, "ground_state": {"method": "r²SCAN+rVV10", "program": "our DFT code", "energy_above_hull_meV_per_atom": 66, "magnetic_order": "none"}, "notes_on_the_results": {"notes": ["The basins leave out 4% of the cell, where the density is under 0.001 electrons per bohr³."]}, "run_times": {"this_property": ["Our DFT code, r²SCAN+rVV10 single point with Bader charges (8 atoms, 96 k-points): 58 s on 4 vCPUs (Intel Xeon)."]}}